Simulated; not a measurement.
{"formula": "Y6AuSe5", "space_group": "C2/m", "property": "electric field gradients and quadrupole couplings", "method": {"name": "r²SCAN", "program": "dft", "known_error": "These runs use's own PAW data, which differ from the ground state's."}, "notes": ["The gradients are for atoms at rest. Vzz is the tensor's principal value of largest size. A coupling is the size of eQVzz/h, for the isotope's tabulated quadrupole moment Q (Stone, IAEA, INDC(NDS)-0833, 2021). A site's number counts its element's sites in the structure's order.", "Spin–orbit coupling is left out, which can move the gradients at and beside Au. In our tests it moved some heavy elements' by next to nothing, and Bi's in Bi₂Se₃ by over half."], "caution": "Some of these results are doubtful; see the notes after them.", "values": {"sites": {"Y1": {"Vzz_1e21_V_per_m2": -5.26, "asymmetry": 0.06}, "Y2": {"Vzz_1e21_V_per_m2": -5.34, "asymmetry": 0.06}, "Au": {"Vzz_1e21_V_per_m2": 3.93, "asymmetry": 0.46, "Vzz_axis": "along b", "isotope": "197Au", "quadrupole_coupling_size_MHz": 52.0, "highest_NQR_line_MHz": 26.9}, "Se1": {"Vzz_1e21_V_per_m2": 4.18, "asymmetry": 0.97}, "Se2": {"Vzz_1e21_V_per_m2": 1.78, "asymmetry": 0.11}, "Se3": {"Vzz_1e21_V_per_m2": -2.63, "asymmetry": 0.26}}}, "structure": {"cell": {"a": 7.132, "b": 12.313, "c": 7.106, "beta": 109.36}, "sites": [["Y", "4i", 0.2434, 0, 0.7545], ["Y", "8j", 0.2435, 0.1627, 0.2431], ["Au", "2a", 0, 0, 0], ["Se", "2d", 0, 0.5, 0.5], ["Se", "4g", 0, 0.3344, 0], ["Se", "4h", 0, 0.1719, 0.5]], "relaxed_in": "r²SCAN", "starting_structure": "a calculated one from the Alexandria database"}, "ground_state": {"method": "r²SCAN", "program": "dft", "energy_above_hull_meV_per_atom": 0, "magnetic_order": "none"}, "notes_on_the_results": {"notes": ["At Au, a coarser mesh of k-points changes the gradient by 10%.", "By Löwdin's projections in the DFT code, Au's d orbitals hold 9.47 electrons, and dxy + dx²−y² − (dxz + dyz)/2 − dz² is 0.00, with z along the axis of Vzz. These counts move charge from anions to cations, so they compare only between sites with like neighbours, and to about 0.03 electron. A positive imbalance makes Vzz more positive, but uneven p orbitals, which aren't counted, often outweigh it.", "The gradient at Au is less sure than the known error says. Those of linear gold(I) were 11 to 38% too small, and those of square-planar gold(III) up to 1.9 mm/s off, most of all where the measured one is near zero.", "At Y1, Y2, Se1, Se2 and Se3, a coarser mesh of k-points may change the gradient by up to a quarter, or by 0.04 × 10²¹ V/m² where it is small.", "Where the asymmetry is near 1, Vzz's sign and axis say little."]}, "run_times": {"this_property": ["r²SCAN single point with electric field gradients (12 atoms, 9×9×9 k-mesh): 73 s on 16 vCPUs (Intel Xeon).", "r²SCAN single point with electric field gradients on a coarser k-mesh as a check (12 atoms, 288 k-points): 93 s on 4 vCPUs (Intel Xeon).", "r²SCAN single point (12 atoms, 288 k-points): 22 s on 16 vCPUs (AMD EPYC).", "Together these used 32 vCPU-minutes."]}}